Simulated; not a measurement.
{"formula": "SrMgVF6", "space_group": "P-31c", "property": "relaxed structure and formation energy", "method": {"name": "r²SCAN+U (U = 1 eV on V)", "program": "dft", "known_error": "On oxides and halides with a U in our tests, it missed measured formation enthalpies by 0.03 eV per atom and volumes by 1% on average. Its competing phases and elements may have used one too. Put on one zero, their energies agreed within 0.13 meV per atom in nine of ten, but about one magnetic run in fifty ended in another state."}, "notes": ["A learned potential took the relaxation's first steps, and DFT finished it. No distortion of lower symmetry was looked for, except any that an order of spins or orbitals brings, so the crystal may be unstable against one.", "The hull is built from a list of measured and predicted phases of these elements, in the same method. Most of those were relaxed by a learned potential and then loosely by DFT, which in a few left the potential's cell as it was.", "The energies of the metals with a U, and of O₂, F₂ and Cl₂, each have a shift that is fitted to measured formation enthalpies.", "In our tests on fluorides of Cr and Co, the method favoured the metal's higher valence by about 0.2 eV per metal atom, which bears on the energy above the hull.", "The formation energy is relative to fcc Sr (ferromagnetic in r²SCAN, unlike the real metal; the moments lower that metal by about 8 meV per Sr atom), hcp Mg, V's fitted energy and F₂'s fitted energy.", "Our list of phases has no other structure of this formula, so none was compared.", "In our tests on five chlorides and bromides, the gap in r²SCAN with a U was up to 1.5 eV too narrow. We have tested no fluoride, whose gap may be several eV too narrow.", "r²SCAN+U can choose the wrong magnetic order, or give one to a crystal that really has none."], "caution": "Some of these results are doubtful; see the notes after them.", "values": {"formation_energy_eV_per_atom": -3.671, "energy_above_hull_meV_per_atom": 29, "band_gap_eV": 2.57, "gap_is_direct": true, "least_direct_gap_eV": 2.57, "density_g_per_cm3": 3.59, "volume_Å3_per_atom": 14.24, "magnetic_order": "ferromagnetic", "kind_of_order_is_decided_in_this_method": false, "net_moment_μB_per_formula_unit": 3.0, "dimensions_of_bonding": 3, "is_polar": false, "nearest_neighbours_Å": {"Mg–F": 1.99, "V–F": 2.08, "Sr–F": 2.44}, "neighbours": {"Sr": "6 F at 2.44 Å [SrF₆ octahedron, angles 87 to 93°]", "Mg": "6 F at 1.99 Å [MgF₆ octahedron, angles 84 to 93°]", "V": "6 F at 2.08 Å [VF₆ octahedron, angles 79 to 95°]", "F": "1 Mg at 1.99 Å, 1 V at 2.08 Å and 1 Sr at 2.44 Å"}, "shortest_distances_of_other_pairs_Å": {"Mg–V": 3.09}, "lowest_mixture_of_other_formulas": [{"formula": "MgF2", "space_group": "P4_2/mnm", "share_of_atoms": 0.333, "formation_energy_eV_per_atom": -3.849, "structure_is_from": "the Materials Project"}, {"formula": "SrF2", "space_group": "Fm-3m", "share_of_atoms": 0.333, "formation_energy_eV_per_atom": -4.254, "structure_is_from": "the Materials Project"}, {"formula": "VF2", "space_group": "P4_2/mnm", "share_of_atoms": 0.333, "formation_energy_eV_per_atom": -2.998, "structure_is_from": "the Materials Project"}], "energy_above_that_mixture_meV_per_atom": 29}, "structure": {"cell": {"a": 5.352, "c": 10.333}, "sites": [["Sr", "2b", 0, 0, 0], ["Mg", "2c", "1/3", "2/3", 0.25], ["V", "2d", "2/3", "1/3", 0.25], ["F", "12i", 0.0136, 0.3672, 0.144]], "relaxed_in": "r²SCAN+U (U = 1 eV on V)", "before_relaxation": {"source": "a calculated one from the Alexandria database", "space_group": "P-31c", "cell": {"a": 5.449, "c": 10.396}, "sites": [["Sr", "2b", 0, 0, 0], ["Mg", "2c", "1/3", "2/3", 0.25], ["V", "2d", "2/3", "1/3", 0.25], ["F", "12i", 0.0144, 0.3667, 0.1434]]}}, "notes_on_the_results": {"notes": ["The lowest orders that were compared lie within 1 meV per magnetic atom of each other, so in this method the crystal would order only below about 10 K, if at all, unless other pairs of spins couple more strongly.", "Through its 6 F, Sr shares corners with 6 Mg and 6 V. Through its 6 F, Mg shares edges with 3 V, and corners with 6 Sr. Through its 6 F, V shares edges with 3 Mg, and corners with 6 Sr.", "The magnetic order is undecided, since the lowest states are too close to rank with confidence.", "The gap depends on the order: in r²SCAN+U and on the same k-points, another state, with opposed spins and no net moment, has a gap that is 0.12 eV wider.", "Occupations of the d shells' natural orbitals, out of 1 for each spin, with U = 1 eV on V: V, majority 1.00 × 3, 0.11 × 2 and minority 0.10 × 2, 0.04 × 2, 0.03.", "The band gap is direct, at Γ. Both edges of the gap belong to the majority spin."]}, "run_times": {"relaxation_and_ground_state": ["The learned potential PET-OMat, first guess at the structure, which DFT may not use (18 atoms): 11 s on 4 vCPUs (AMD EPYC).", "r²SCAN+U single point, 6 runs (18 atoms): from 7 s (48 k-points, light settings) to 14 s (96 k-points, spin-polarised, light settings) on 4 vCPUs (AMD EPYC), summing to 74 s.", "r²SCAN+U single point, 6 runs (spin-polarised): from 10 s (36 atoms, 50 k-points, light settings) to 21 s (36 atoms, 48 k-points, light settings) on 16 vCPUs (AMD EPYC), summing to 83 s.", "r²SCAN+U relaxation (18 atoms, 48 k-points, spin-polarised, 5 steps): 11 s on 16 vCPUs (AMD EPYC).", "r²SCAN+U single point with band energies, 2 runs (18 atoms, 196 k-points, spin-polarised): 12 s (bands at 15 k-points) and 15 s (bands at 36 k-points) on 16 vCPUs (AMD EPYC).", "Together these used 38 vCPU-minutes."]}}